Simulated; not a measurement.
{"formula": "CuSO4·3H2O", "space_group": "Cc", "property": "relaxed structure and formation energy", "method": {"name": "r²SCAN+rVV10", "program": "dft", "known_error": "On layered crystals in our tests, it missed measured formation enthalpies by 0.08 eV per atom and volumes by 1.9% on average. Its competing phases and elements may have used any of our builds. Put on one zero, their energies agreed within 0.13 meV per atom in nine of ten, but about one magnetic run in fifty ended in another state."}, "notes": ["The hull is built from a list of measured and predicted phases of these elements, in the same method. Most of those were relaxed by a learned potential and then loosely by DFT, which in a few left the potential's cell as it was.", "In our tests the cohesive energies of 22 transition metals missed by 0.4 eV per atom on average, and a compound carries its elements' errors in proportion.", "The formation energy leaves out zero-point energy, which matters with so much hydrogen.", "A label such as H1 counts that element's sites, in the structure's order.", "The formation energy is relative to fcc Cu, H₂ molecules, orthorhombic S₈ and O₂ molecules.", "Our list of phases has no other structure of this formula, so none was compared.", "Without a U, the gap in r²SCAN+rVV10 of a compound with moments on an open d shell can be several times too narrow.", "r²SCAN+rVV10 can choose the wrong magnetic order, or give one to a crystal that really has none."], "caution": "Some of these results are doubtful; see the notes after them.", "structure": {"cell": {"a": 5.454, "b": 12.974, "c": 7.325, "beta": 96.32}, "sites": [["Cu", "4a", 0, 0.1357, 0], ["H", "4a", 0.0864, 0.1012, 0.3508], ["H", "4a", 0.057, 0.3297, 0.5237], ["H", "4a", 0.1967, 0.3084, 0.7222], ["H", "4a", 0.2415, 0.1959, 0.2884], ["H", "4a", 0.3419, 0.0838, 0.7859], ["H", "4a", 0.3836, 0.0307, 0.9817], ["S", "4a", 0.2411, 0.3873, 0.0818], ["O", "4a", 0.0218, 0.448, 0.116], ["O", "4a", 0.177, 0.3053, 0.9458], ["O", "4a", 0.1747, 0.1284, 0.2504], ["O", "4a", 0.2109, 0.3027, 0.5889], ["O", "4a", 0.3126, 0.093, 0.9153], ["O", "4a", 0.3354, 0.333, 0.2566], ["O", "4a", 0.4331, 0.4553, 0.0205]], "relaxed_in": "r²SCAN+rVV10", "before_relaxation": {"source": "a calculated one from the Materials Project", "space_group": "Cc", "cell": {"a": 5.552, "b": 13.794, "c": 7.228, "beta": 99.61}, "sites": [["Cu", "4a", 0, 0.139, 0], ["H", "4a", 0.0636, 0.0934, 0.3584], ["H", "4a", 0.0678, 0.3123, 0.5136], ["H", "4a", 0.2101, 0.3029, 0.7225], ["H", "4a", 0.2998, 0.1554, 0.3225], ["H", "4a", 0.3364, 0.0855, 0.7945], ["H", "4a", 0.3829, 0.0399, 0.9997], ["S", "4a", 0.2196, 0.3933, 0.0759], ["O", "4a", 0.0115, 0.4517, 0.122], ["O", "4a", 0.127, 0.3203, 0.9277], ["O", "4a", 0.1622, 0.1145, 0.2607], ["O", "4a", 0.2273, 0.2932, 0.5872], ["O", "4a", 0.3145, 0.0993, 0.9263], ["O", "4a", 0.3292, 0.3346, 0.2447], ["O", "4a", 0.4052, 0.4568, 0.0124]]}}, "values": {"formation_energy_eV_per_atom": -1.17, "energy_above_hull_meV_per_atom": 0, "cohesive_energy_eV_per_atom": 3.91, "band_gap_eV": 1.52, "gap_is_direct": false, "least_direct_gap_eV": 1.58, "density_g_per_cm3": 2.75, "volume_Å3_per_atom": 8.59, "magnetic_order": "ferromagnetic", "kind_of_order_is_decided_in_this_method": false, "net_moment_μB_per_formula_unit": 1.0, "dimensions_of_bonding": 3, "is_polar": true, "nearest_neighbours_Å": {"H–O": 0.98, "S–O": 1.47, "Cu–O": 1.94}, "neighbours": {"Cu": "6 O (4 at 1.94 to 1.97 and 2 at 2.38 to 2.45 Å) [CuO₆ octahedron, uneven bonds, angles 79 to 104°]", "H1, H3, H5 and H6": "1 O at 0.99 to 1.00 Å, facing 1 O at 1.59 to 1.73 Å (O–H···O 153 to 176°)", "H2 and H4": "1 O at 0.98 Å, facing 1 O at 1.78 to 1.87 Å (O–H···O 156 to 167°)", "S": "4 O (1 at 1.47, 2 at 1.48 and 1 at 1.50 Å)", "O1": "1 S at 1.48 Å", "O2 and O7": "1 S at 1.47 to 1.48 Å and 1 Cu at 2.38 to 2.45 Å (S–O–Cu 127 to 137°)", "O3, O4 and O5": "2 H at 0.98 to 1.00 Å (106 to 108° apart) and 1 Cu at 1.94 to 1.97 Å", "O6": "1 S at 1.50 Å and 1 Cu at 1.95 Å (S–O–Cu 140°)"}, "lowest_mixture_of_other_formulas": [{"formula": "CuSO4·5H2O", "space_group": "P-1", "share_of_atoms": 0.7, "formation_energy_eV_per_atom": -1.142, "structure_is_from": "the Materials Project"}, {"formula": "CuSO4·H2O", "space_group": "P-1", "share_of_atoms": 0.3, "formation_energy_eV_per_atom": -1.227, "structure_is_from": "the Materials Project"}], "energy_above_that_mixture_meV_per_atom": -2}, "measured": ["Measured at 100 K: a = 5.571 Å, b = 12.975 Å, c = 7.375 Å and β = 96.45° (Ibrahim and Boeré, New Journal of Chemistry, 2022; COD 7061267). The relaxed volume is 2.8% smaller. In the measured cell, the relaxed fractional coordinates put every atom but H within 0.07 Å of its measured place, and every H within 0.18 Å. A measured place of H is often rough, above all where it was found with X-rays, which hardly see H and put it too near the atom that it is bonded to.", "The measured enthalpy of formation is −1.164 eV per atom, at 298 K, taken here to be of the form with space group Cc (quoted by Hemingway et al., 2002).", "A measured enthalpy of formation is usually for about 298 K, and from the elements in their standard states. It includes zero-point motion and the heat that the compound and its elements take up from 0 K, which a calculated formation energy leaves out.", "Measured: density 2.68 g/cm³ (bonattite, calculated from unit cell, X-ray).", "Measured: density 2.66 g/cm³ (monoclinic).", "Measured: density 2.663 g/cm³ (bonattite, measured specific gravity).", "Measured: formation enthalpy -1684.3 kJ/mol for CuSO4(H2O)3 (bonattite, 298.15 K).", "Measured: formation enthalpy -402.3 kcal/mol for CuSO4(H2O)3 (298 K).", "Measured: formation enthalpy -1682 kJ/mol for CuSO4(H2O)3 (298 K).", "Measured: volume 8.83 Å³/atom (100 K, diffraction).", "Measured: volume 8.85 Å³/atom (diffraction)."], "notes_on_the_results": {"notes": ["DFT reaches this structure both by itself and after a learned potential has taken the relaxation's first steps. No distortion of lower symmetry was looked for, except any that an order of spins or orbitals brings, so the crystal may be unstable against one.", "Another state ties with parallel spins, which are shown by convention.", "The lowest orders that were compared lie within 1 meV per magnetic atom of each other, so in this method the crystal would order only below about 10 K, if at all, unless other pairs of spins couple more strongly.", "Through its 6 O, Cu shares corners with 3 S. Through its 4 O, S shares corners with 3 Cu.", "The magnetic order is undecided, since the lowest states are too close to rank with confidence.", "The gap depends on the order: in r²SCAN+rVV10 and on the same k-points, another state, with opposed spins and no net moment, has a gap that is 0.16 eV wider.", "The band gap is indirect, from the zone-boundary point k = (0, 1, 0) to a point near k = (0.17, 0, −0.47). Both edges of the gap belong to the minority spin. The least direct gap within one spin lies at a point near k = (0.12, 1, −0.33). Here k is in the reciprocal axes of the conventional cell."]}, "run_times": {"relaxation_and_ground_state": ["The learned potential PET-MAD, first guess at the structure, which DFT may not use (30 atoms): 23 s on 4 vCPUs (AMD EPYC).", "r²SCAN+rVV10 single point, 15 runs (spin-polarised): from 9 s (30 atoms, 45 k-points) to 30 s (60 atoms, 20 k-points, light settings) on 16 vCPUs, summing to 4.5 min.", "r²SCAN+rVV10 single point (30 atoms, 45 k-points, light settings): 13 s on 4 vCPUs (Intel Xeon).", "r²SCAN+rVV10 relaxation, 7 runs (spin-polarised): from 21 s (30 atoms, 45 k-points, 9 steps) to 2.5 min (60 atoms, 96 k-points, 2 steps) on 16 vCPUs (Intel Xeon), summing to 8.8 min.", "r²SCAN+rVV10 single point with band energies, 2 runs (30 atoms, 192 k-points, spin-polarised): 24 s (bands at 51 k-points) and 40 s (bands at 97 k-points) on 16 vCPUs (AMD EPYC).", "Together these used 3.9 vCPU-hours."]}}